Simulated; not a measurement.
{"series": "A metal's adatom takes a ligand from the terrace and desorbs (the metal and its face: Ru on Ru(10-10); the element that it takes: F; the atoms of that element that it already has: 4; its other ligands, which are O atoms: 0)", "what_changes": "the atoms of that element on the cell's terrace", "about": "These values are gathered from the members' own records, and the series may have further members that aren't given here. A pair of members is compared in the methods that have both. The methods disagree on it if two put it in opposite orders, each by more than any stated margin, and it's otherwise too close to tell if one is within that margin. Signs are counted likewise. A percentage is null where the mean size is within the margin. Agreement between methods doesn't show that they're right.", "quantities": [{"quantity": "the reaction energy of the ligand's uptake, to the lowest adsorbed product found, in eV", "methods_and_checks": [{"for": ["1", "4"], "about": "Plane-wave PAW DFT on slabs in the DFT code, with no zero-point terms. A learned potential proposed the structures, r²SCAN+rVV10 converged them, and any other method is a single point on those. This sort of step hasn't been checked against measurements. In a related check of 14 measured bonds of H, O, Cl and I atoms to metals, r²SCAN+rVV10 overbound by a mean 12% (28% in the four with a halogen), where RPBE erred by 5%. The methods' agreement is therefore also counted without them."}, {"for": ["9"], "about": "Plane-wave PAW DFT on slabs in the DFT code, with no zero-point terms. A learned potential proposed the structures, r²SCAN+rVV10 converged them, and any other method is a single point on those. This sort of step hasn't been checked against measurements. In a related check of 14 measured bonds of H, O, Cl and I atoms to metals, r²SCAN+rVV10 overbound by a mean 12% (28% in the four with a halogen), where RPBE erred by 5%. RPBE has no dispersion term, so can put a state that dispersion binds, as it does a large adsorbed molecule, far too high. The methods' agreement is therefore also counted without it."}], "members": [{"member": "1", "note": "Its own record lists a doubt. It counts from a form of the surface 0.37 eV below the prepared one.", "r²SCAN+rVV10": 0.79, "rev-vdW-DF2": 0.76, "RPBE": 0.68}, {"member": "4", "note": "Its own record lists a doubt.", "r²SCAN+rVV10": 0.54, "rev-vdW-DF2": 0.43, "RPBE": 0.24}, {"member": "9", "note": "Its own record lists a doubt.", "r²SCAN+rVV10": -0.02, "rev-vdW-DF2": -0.09, "RPBE": -0.3}], "agreement": {"margin": 0.03, "all methods but RPBE": {"on_each_member's_sign": {"agree": 2, "disagree": 0, "too_close_to_tell": 1}, "on_each_pair's_order": {"agree": 3, "disagree": 0}}, "all methods": {"on_each_member's_sign": {"agree": 2, "disagree": 0, "too_close_to_tell": 1}, "on_each_pair's_order": {"agree": 3, "disagree": 0}}, "rev-vdW-DF2 against r²SCAN+rVV10": {"on_each_member's_sign": {"agree": 2, "disagree": 0, "too_close_to_tell": 1}, "on_each_pair's_order": {"agree": 3, "disagree": 0}, "mean_difference": -0.07, "mean_absolute_difference_as_percent_of_the_mean_size": 15.6, "mean_absolute_difference_in_changes_between_members_as_percent_of_their_mean_size": 9.9}, "RPBE against r²SCAN+rVV10": {"on_each_member's_sign": {"agree": 2, "disagree": 0, "too_close_to_tell": 1}, "on_each_pair's_order": {"agree": 3, "disagree": 0}, "mean_difference": -0.23, "mean_absolute_difference_as_percent_of_the_mean_size": 51.1, "mean_absolute_difference_in_changes_between_members_as_percent_of_their_mean_size": 23.5}}}, {"quantity": "the desorption energy of the lowest adsorbed product found, in eV", "methods_and_checks": [{"for": ["1", "4"], "about": "Plane-wave PAW DFT on slabs in the DFT code, with no zero-point terms. A learned potential proposed the structures, r²SCAN+rVV10 converged them, and any other method is a single point on those. This sort of step hasn't been checked against measurements. In a related check of 14 measured bonds of H, O, Cl and I atoms to metals, r²SCAN+rVV10 overbound by a mean 12% (28% in the four with a halogen), where RPBE erred by 5%. The methods' agreement is therefore also counted without them."}, {"for": ["9"], "about": "Plane-wave PAW DFT on slabs in the DFT code, with no zero-point terms. A learned potential proposed the structures, r²SCAN+rVV10 converged them, and any other method is a single point on those. This sort of step hasn't been checked against measurements. In a related check of 14 measured bonds of H, O, Cl and I atoms to metals, r²SCAN+rVV10 overbound by a mean 12% (28% in the four with a halogen), where RPBE erred by 5%. RPBE has no dispersion term, so can put a state that dispersion binds, as it does a large adsorbed molecule, far too high. The methods' agreement is therefore also counted without it."}], "members": [{"member": "1", "note": "Its own record lists a doubt.", "r²SCAN+rVV10": 6.0, "rev-vdW-DF2": 5.71, "RPBE": 4.11}, {"member": "4", "note": "Its own record lists a doubt.", "r²SCAN+rVV10": 5.48, "rev-vdW-DF2": 5.07, "RPBE": 3.32}, {"member": "9", "note": "Its own record lists a doubt.", "r²SCAN+rVV10": 4.28, "rev-vdW-DF2": 3.73, "RPBE": 1.38}], "agreement": {"margin": 0.03, "all methods but RPBE": {"on_each_member's_sign": {"agree": 3, "disagree": 0}, "on_each_pair's_order": {"agree": 3, "disagree": 0}}, "all methods": {"on_each_member's_sign": {"agree": 3, "disagree": 0}, "on_each_pair's_order": {"agree": 3, "disagree": 0}}, "rev-vdW-DF2 against r²SCAN+rVV10": {"on_each_member's_sign": {"agree": 3, "disagree": 0}, "on_each_pair's_order": {"agree": 3, "disagree": 0}, "mean_difference": -0.417, "mean_absolute_difference_as_percent_of_the_mean_size": 7.9, "mean_absolute_difference_in_changes_between_members_as_percent_of_their_mean_size": 15.1}, "RPBE against r²SCAN+rVV10": {"on_each_member's_sign": {"agree": 3, "disagree": 0}, "on_each_pair's_order": {"agree": 3, "disagree": 0}, "mean_difference": -2.32, "mean_absolute_difference_as_percent_of_the_mean_size": 44.1, "mean_absolute_difference_in_changes_between_members_as_percent_of_their_mean_size": 58.7}}}, {"quantity": "the reaction energy, to the product in the gas, in eV", "methods_and_checks": [{"for": ["1", "4"], "about": "Plane-wave PAW DFT on slabs in the DFT code, with no zero-point terms. A learned potential proposed the structures, r²SCAN+rVV10 converged them, and any other method is a single point on those. This sort of step hasn't been checked against measurements. In a related check of 14 measured bonds of H, O, Cl and I atoms to metals, r²SCAN+rVV10 overbound by a mean 12% (28% in the four with a halogen), where RPBE erred by 5%. The methods' agreement is therefore also counted without them."}, {"for": ["9"], "about": "Plane-wave PAW DFT on slabs in the DFT code, with no zero-point terms. A learned potential proposed the structures, r²SCAN+rVV10 converged them, and any other method is a single point on those. This sort of step hasn't been checked against measurements. In a related check of 14 measured bonds of H, O, Cl and I atoms to metals, r²SCAN+rVV10 overbound by a mean 12% (28% in the four with a halogen), where RPBE erred by 5%. RPBE has no dispersion term, so can put a state that dispersion binds, as it does a large adsorbed molecule, far too high. The methods' agreement is therefore also counted without it."}], "members": [{"member": "1", "note": "Its own record lists a doubt. It counts from a form of the surface 0.37 eV below the prepared one.", "r²SCAN+rVV10": 6.8, "rev-vdW-DF2": 6.46, "RPBE": 4.79}, {"member": "4", "note": "Its own record lists a doubt.", "r²SCAN+rVV10": 6.01, "rev-vdW-DF2": 5.51, "RPBE": 3.56}, {"member": "9", "note": "Its own record lists a doubt.", "r²SCAN+rVV10": 4.26, "rev-vdW-DF2": 3.65, "RPBE": 1.08}], "agreement": {"margin": 0.03, "all methods but RPBE": {"on_each_member's_sign": {"agree": 3, "disagree": 0}, "on_each_pair's_order": {"agree": 3, "disagree": 0}}, "all methods": {"on_each_member's_sign": {"agree": 3, "disagree": 0}, "on_each_pair's_order": {"agree": 3, "disagree": 0}}, "rev-vdW-DF2 against r²SCAN+rVV10": {"on_each_member's_sign": {"agree": 3, "disagree": 0}, "on_each_pair's_order": {"agree": 3, "disagree": 0}, "mean_difference": -0.483, "mean_absolute_difference_as_percent_of_the_mean_size": 8.5, "mean_absolute_difference_in_changes_between_members_as_percent_of_their_mean_size": 10.6}, "RPBE against r²SCAN+rVV10": {"on_each_member's_sign": {"agree": 3, "disagree": 0}, "on_each_pair's_order": {"agree": 3, "disagree": 0}, "mean_difference": -2.55, "mean_absolute_difference_as_percent_of_the_mean_size": 44.8, "mean_absolute_difference_in_changes_between_members_as_percent_of_their_mean_size": 46.1}}}]}